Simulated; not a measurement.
{"formula": "KNa2Sn2I7", "space_group": "Imm2", "property": "relaxed structure and formation energy", "method": {"name": "r²SCAN+rVV10", "program": "our DFT code"}, "notes": ["A learned potential took the relaxation's first steps, and DFT finished it. No distortion of lower symmetry was looked for, except any that an order of spins or orbitals brings, so the crystal may be unstable against one.", "The values with spin–orbit coupling rest on a further run, with no atom moved. All the others leave it out. In our tests on six compounds, our DFT code and VASP differed by 0.01 eV per atom on average in the coupling's effect on the formation energy.", "The hull is built from a list of measured and predicted phases of these elements, in the same method. Most of those were relaxed by a learned potential and then loosely by DFT, which in a few left the potential's cell as it was.", "A label such as I1 counts that element's sites, in the structure's order.", "The formation energy is relative to bcc K, bcc Na, grey Sn and solid I₂.", "Our list of phases has no other structure of this formula, so none was compared.", "With spin–orbit coupling a gap in r²SCAN+rVV10 is usually too narrow, so it needn't be nearer the real one than the gap without."], "caution": "Some of these results are doubtful; see the notes after them.", "values": {"formation_energy_eV_per_atom": -0.992, "energy_above_hull_meV_per_atom": 45, "cohesive_energy_eV_per_atom": 2.68, "band_gap_eV": 1.06, "gap_is_direct": true, "least_direct_gap_eV": 1.06, "density_g_per_cm3": 4.11, "volume_Å3_per_atom": 40.81, "magnetic_order": "none", "formation_energy_with_spin_orbit_eV_per_atom": -0.975, "band_gap_with_spin_orbit_eV": 0.84, "least_direct_gap_with_spin_orbit_eV": 0.84, "dimensions_of_bonding": 3, "is_polar": true, "nearest_neighbours_Å": {"Sn–I": 2.99, "Na–I": 3.14, "K–I": 3.7}, "neighbours": {"K": "8 I (2 at 3.70, 2 at 3.73 and 4 at 4.40 Å) [2 more I at 5.07 Å]", "Na": "6 I at 3.14 to 3.24 Å [NaI₆ octahedron, angles 87 to 94°]", "Sn": "6 I at 2.99 to 3.35 Å [SnI₆ octahedron, uneven bonds, angles 81 to 95°]", "I1": "2 Sn at 3.09 Å (168° apart) and 2 K at 3.73 Å", "I2": "2 Sn at 3.14 Å, 1 Na at 3.24 Å and 1 K at 3.70 Å", "I3": "4 Na (2 at 3.14 and 2 at 3.17 Å) and 1 Sn at 3.16 Å", "I4": "2 Sn at 2.99 and 3.35 Å, 1 Na at 3.22 Å and 2 K at 4.40 Å"}, "lowest_mixture_of_other_formulas": [{"formula": "KSnI3", "space_group": "Pnma", "share_of_atoms": 0.417, "formation_energy_eV_per_atom": -0.997, "structure_is_from": "the Materials Project"}, {"formula": "NaI", "space_group": "Fm-3m", "share_of_atoms": 0.333, "formation_energy_eV_per_atom": -1.472, "structure_is_from": "the Materials Project"}, {"formula": "SnI2", "space_group": "P3m1", "share_of_atoms": 0.25, "formation_energy_eV_per_atom": -0.523, "structure_is_by_analogy": true}], "energy_above_that_mixture_meV_per_atom": 45}, "structure": {"cell": {"a": 6.275, "b": 24.653, "c": 6.331}, "sites": [["K", "2a", 0, 0, 0], ["Na", "4d", 0, 0.2515, 0.3567], ["Sn", "4d", 0, 0.3753, 0.8685], ["I", "2b", 0, 0.5, 0.8173], ["I", "4d", 0, 0.1202, 0.3498], ["I", "4d", 0, 0.2469, 0.857], ["I", "4d", 0, 0.3821, 0.3401]], "relaxed_in": "r²SCAN+rVV10", "before_relaxation": {"source": "a calculated one from the Alexandria database", "space_group": "Imm2", "cell": {"a": 6.385, "b": 25.618, "c": 6.479}, "sites": [["K", "2a", 0, 0, 0], ["Na", "4d", 0, 0.252, 0.3064], ["Sn", "4d", 0, 0.377, 0.8263], ["I", "2b", 0, 0.5, 0.7698], ["I", "4d", 0, 0.1224, 0.2945], ["I", "4d", 0, 0.2532, 0.8065], ["I", "4d", 0, 0.3793, 0.289]]}}, "notes_on_the_results": {"notes": ["Through its 6 I, Na shares edges with 4 Na and 4 Sn, and corners with 4 Na (Na–I–Na 176 to 179°). Through its 6 I, Sn shares edges with 4 Na, and corners with 5 Sn (Sn–I–Sn 168 to 174°). That count leaves out K.", "No moments survive from a start with parallel spins.", "The band gap is direct, at the zone-boundary point k = (0.5, 0, 0.5). Here k is in the reciprocal axes of the conventional cell.", "At its size, the gap in r²SCAN+rVV10 is typically 20 to 40% too narrow, by our tests, and can be under half the real one."], "on_the_method": {"known_error": "On compounds with a large volume per atom in our tests, it missed measured formation enthalpies by 0.06 eV per atom and volumes by 1.7% on average. Its competing phases and elements may have used any of our builds. Put on one zero, their energies agreed within 0.13 meV per atom in nine of ten, but about one magnetic run in fifty ended in another state."}}, "run_times": {"relaxation_and_ground_state": ["The learned potential PET-MAD, first guess at the structure, which DFT may not use (12 atoms): 10 s on 4 vCPUs (Intel Xeon).", "Our DFT code, r²SCAN+rVV10 single point, 2 runs (12 atoms, 24 k-points): 27 s and 49 s (spin-polarised) on 4 vCPUs (Intel Xeon).", "Our DFT code, r²SCAN+rVV10 relaxation, 2 runs (12 atoms): 9 s (24 k-points, 8 steps) and 22 s (72 k-points, 5 steps) on 16 vCPUs.", "Our DFT code, r²SCAN+rVV10 single point with band energies, 2 runs (12 atoms, 24 k-points): 13 s (bands at 60 k-points) and 15 s (bands at 23 k-points) on 16 vCPUs.", "Our DFT code, r²SCAN+rVV10 single point with band energies, 2 runs (12 atoms, 24 k-points): 27 s (bands at 6 k-points) and 31 s (bands at 9 k-points) on 4 vCPUs (Intel Xeon).", "Our DFT code, r²SCAN+rVV10+SOC single point with band energies, 2 runs (12 atoms, 24 k-points): 16 s (with a search for the band edges over many further k-points) and 42 s (bands at 11 k-points) on 16 vCPUs.", "Together these used 41 vCPU-minutes."]}}